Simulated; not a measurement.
{"formula": "YbS", "space_group": "Fm-3m", "property": "phonon-limited electrical resistivity", "method": {"name": "An attempt at harmonic phonons and their coupling to the electrons by linear response in PBEsol, with spin–orbit coupling, and then at the Boltzmann equation, whose result our own script scales to the converged plasma energy", "program": "dft", "known_error": "In our tests on 16 heavy metals it gave 0.6 to 1.3 times the measured resistivities, and typically 0.85 times, but no crystal in those tests has f electrons among its bands. Those runs had passed the checks that this one failed."}, "notes": ["The second relaxation has no spin–orbit coupling.", "It's in PBEsol since we don't run r²SCAN's linear response with spin–orbit coupling.", "The remaining notes are on the crystal's structure and ground state.", "r²SCAN binds trivalent Yb too weakly, by about 0.6 eV for each Yb atom beyond its usual error, and divalent YbCl₂ by 0.4, in our tests against measurement."], "caution": "Some of these results are doubtful; see the notes after them.", "structure": {"cell": {"a": 5.558}, "sites": [["Yb", "4a", 0, 0, 0], ["S", "4b", 0.5, 0.5, 0.5]], "relaxed_in": "r²SCAN", "starting_structure": "a measured one from the Crystallography Open Database"}, "values": {"resistivity_300K_microohm_cm": null}, "ground_state": {"method": "r²SCAN", "program": "dft", "energy_above_hull_meV_per_atom": 0, "magnetic_order": "none"}, "notes_on_the_results": {"notes": ["No value is given. It is a semimetal or a poor metal, with a plasma energy of 0.9 eV in PBEsol, whose few carriers depend too much on the functional and the mesh.", "The run's numbers follow all the same. They may be far off.", "The DFT code relaxed the crystal again in PBEsol, where its volume is 4.9% smaller. Linear response gave its harmonic phonons and their coupling to the electrons, with spin–orbit coupling, on a mesh that stands for a supercell 15 Å wide. The electrons' smearing of 0.4 eV, with which the phonons were calculated, can hide a weak charge-density wave. For the sums over the Fermi surface, the phonons and their coupling were interpolated onto a much denser mesh.", "By the Boltzmann equation, phonons give a perfect crystal 16.7 μΩ cm at 300 K.", "Carriers, in PBEsol: a plasma energy of 0.93 eV, 0.82 states per eV per atom at the Fermi level, and a root mean square speed of 0.09 × 10⁶ m/s.", "Scattering: λ = 0.02, and λ_tr = 0.02 with each collision counted by how much it turns the current. Half of λ_tr comes from phonons under 31.2 meV. The lifetime, by Drude's formula, is 335 fs.", "In μΩ cm, the resistivity is 1207 λ_tr over the square of the plasma energy in eV, times 0.92 for how fully 300 K excites the phonons, and times 0.67 for the rest: the current favours the states that scatter least, and the bands change within kT of the Fermi level. With only the temperature and the phonons' excitation changed, as in Ziman's formula, it rises by 0.386% per K at 300 K, and falls to 2.02 μΩ cm at 77 K, where that formula errs high. Half of the resistivity at 77 K comes from phonons under 10.7 meV.", "The mean free path, weighted by the current, is 28.0 nm. A square wire 8 nm wide along an edge of the cubic cell would have 60.7 μΩ cm, if its walls scatter every electron diffusely. Wires in other directions may differ: in our two tests on cubic metals, they gave up to 7% more in NiAl, and about twice as much in ReO₃.", "By Drude's formula, the resistivity is scaled from the plasma energy on the Fermi surface's mesh to the converged one. The mean free path isn't scaled, and its change with the mesh isn't given. With an eighth of the points on the mesh for the Fermi surface, the resistivity comes out 1% higher, and the wire's differs by 3%. The density of states on the mesh for the Fermi surface is 12% above the converged one, so λ is probably about as much too high. The figure that is given for the states at the Fermi level is the converged one, and not the mesh's. The phonons' own mesh wasn't refined.", "PBEsol treats the f electrons of Yb as ordinary band electrons, which is wrong where they are nearly localised. Their repulsion, which is left out, makes them heavier and scatters the carriers, so the real resistivity may be several times higher. Semilocal functionals put Yb's filled 4f levels too high, which makes metals of some of its compounds that are really insulators, and this may be one.", "The remaining notes are on the crystal's structure and ground state.", "Its volume ends 6% smaller than in the measured structure from which it began, which is beyond the usual error.", "r²SCAN puts ytterbium's filled 4f states too high, which often closes a gap. In that functional the crystal's electrons nearly fill whole bands, so the real one may well be a semiconductor.", "Spin–orbit coupling takes the ground state's density of states at the Fermi level from 0.51 to 1.00 per eV per atom. So large a change may come from a sharp peak, and is then unreliable."]}, "run_times": {"this_property": ["PBEsol single point (2 atoms, 6×6×6 k-mesh): 3 s on 4 vCPUs (Intel Xeon).", "PBEsol relaxation, 2 runs (2 atoms): 4 s (13×13×13 k-mesh, 5 steps) and 8 s (17×17×17 k-mesh, 4 steps) on 4 vCPUs (Intel Xeon).", "PBEsol+SOC DFPT electron–phonon coupling with its ground state, Boltzmann resistivity and Eliashberg equations (2 atoms, 12×12×12 k-mesh, 4×4×4 q-mesh, 30×30×30 fine k- and q-mesh): 5.3 min on 60 vCPUs (AMD EPYC).", "Together these used 5.3 vCPU-hours."]}}